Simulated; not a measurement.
{"formula": "Ag2Ni3Cl8", "space_group": "C2/m", "property": "magnetic ground state among collinear orders", "method": {"name": "r²SCAN+U (U = 2.4 eV on Ni)", "program": "dft", "known_error": "On oxides and halides with a U in our tests, it told rightly whether a magnet has a net moment or is an antiferromagnet in 158 of 184, missed measured ordered moments by 0.3 μB on average, and gave an order to 10 of 11 that really have none. Its competing phases and elements may have used any of our builds. Put on one zero, their energies agreed within 0.13 meV per atom in nine of ten, but about one magnetic run in fifty ended in another state."}, "notes": ["The moments are spins alone, and a site's is that within a sphere whose radius is about 0.4 of its atom's shortest bond.", "A label such as Ni1 counts that element's sites, in the structure's order.", "In our tests on five chlorides and bromides, the gap in r²SCAN with a U was up to 1.5 eV too narrow."], "caution": "Some of these results are doubtful; see the notes after them.", "values": {"magnetic_order": "antiferromagnetic", "kind_of_order_is_decided_in_this_method": true, "net_moment_μB_per_formula_unit": 0.0, "site_moments_μB": {"Ni1": [1.67, -1.67], "Ni2": [1.67, -1.67], "Cl1": [0.12, -0.12], "Cl2": [0.09, -0.09], "Cl3": [0.08, -0.08]}, "list_of_orders": [{"order": "the ground state's order (spins opposed in none of the Ni2–Ni2 pairs at 3.53 Å, none of the Ni1–Ni2 pairs at 3.57 Å, none of the Ni2–Ni2 pairs at 3.58 Å and all at 6.49 Å)", "energy_meV_per_magnetic_atom": -0.8}, {"order": "parallel spins", "energy_meV_per_magnetic_atom": 0}, {"order": "spins opposed in all of the Ni2–Ni2 pairs at 3.53 Å, none of the Ni1–Ni2 pairs at 3.57 Å, none of the Ni2–Ni2 pairs at 3.58 Å and half at 6.49 Å", "energy_meV_per_magnetic_atom": 0.4}]}, "structure": {"cell": {"a": 12.982, "b": 7.106, "c": 6.178, "beta": 102.82}, "sites": [["Ag", "4i", 0.2691, 0, 0.8589], ["Ni", "2a", 0, 0, 0], ["Ni", "4h", 0, 0.2516, 0.5], ["Cl", "4i", 0.1036, 0, 0.3789], ["Cl", "4i", 0.3914, 0, 0.5839], ["Cl", "8j", 0.1073, 0.2352, 0.8753]], "relaxed_in": "r²SCAN+U (U = 2.4 eV on Ni)", "starting_structure": "a calculated one from the Alexandria database"}, "ground_state": {"method": "r²SCAN+U", "program": "dft", "energy_above_hull_meV_per_atom": 26}, "notes_on_the_results": {"notes": ["By their coarse meshes of k-points, the list's energies can be several meV off.", "Spins are parallel out to 6.18 Å, and opposed in all of the Ni2–Ni2 pairs at 6.49 Å and in all of the Ni1–Ni2 pairs at 6.77 Å. The spins form alternating (100) layers, 6.3 Å apart.", "This is the lowest state found from 15 collinear starts. The list's distances and energies, per Ni, are from rougher runs with fewer k-points, on the structure relaxed from parallel spins. With the full k-points, and relaxed only where that promised a gain, this state lies 0.8 meV per Ni below parallel spins. Relaxing this order promised next to no gain, so its structure is the one to which the parallel start relaxed. The list leaves out further states, from +2.0 up."]}}